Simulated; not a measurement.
{"formula": "In2S", "space_group": "R-3m", "property": "relaxed structure and formation energy", "method": {"name": "r²SCAN+rVV10", "program": "dft", "known_error": "On compounds with a large volume per atom in our tests, it missed measured formation enthalpies by 0.06 eV per atom and volumes by 1.7% on average. Its competing phases and elements may have used any of our builds. Put on one zero, their energies agreed within 0.13 meV per atom in nine of ten, but about one magnetic run in fifty ended in another state."}, "notes": ["A learned potential took the relaxation's first steps, and DFT finished it. No distortion of lower symmetry was looked for, except any that an order of spins or orbitals brings, so the crystal may be unstable against one.", "The hull is built from a list of measured and predicted phases of these elements, in the same method. Most of those were relaxed by a learned potential and then loosely by DFT, which in a few left the potential's cell as it was.", "The states at the Fermi level are averaged over about 0.1 eV.", "A label such as In1 counts that element's sites, in the structure's order.", "The formation energy is relative to fcc In and orthorhombic S₈."], "structure": {"cell": {"a": 3.887, "c": 33.845}, "sites": [["In", "6c", 0, 0, 0.1353], ["In", "6c", 0, 0, 0.2991], ["S", "6c", 0, 0, 0.4222]], "relaxed_in": "r²SCAN+rVV10", "before_relaxation": {"source": "a calculated one from the Open Quantum Materials Database", "space_group": "R-3m", "cell": {"a": 3.994, "c": 34.334}, "sites": [["In", "6c", 0, 0, 0.1339], ["In", "6c", 0, 0, 0.2982], ["S", "6c", 0, 0, 0.4206]]}}, "values": {"formation_energy_eV_per_atom": -0.386, "energy_above_hull_meV_per_atom": 84, "cohesive_energy_eV_per_atom": 3.18, "band_gap_eV": 0.0, "states_at_fermi_level_per_eV_per_atom": 0.29, "unenhanced_sommerfeld_coefficient_mJ_per_K2_per_mol_of_atoms": 0.68, "density_g_per_cm3": 5.89, "volume_Å3_per_atom": 24.61, "magnetic_order": "none", "dimensions_of_bonding": 3, "is_polar": false, "nearest_neighbours_Å": {"In–S": 2.74}, "neighbours": {"In1": "3 S at 2.74 Å and 3 In at 3.09 Å", "In2": "3 S at 2.91 Å and 3 In at 3.23 Å", "S": "6 In (3 at 2.74 and 3 at 2.91 Å) [SIn₆ octahedron, angles 84 to 93°]"}, "lowest_mixture_of_other_formulas": [{"formula": "InS", "space_group": "Pnnm", "share_of_atoms": 0.667, "formation_energy_eV_per_atom": -0.706, "structure_is_from": "the Materials Project"}, {"formula": "In", "share_of_atoms": 0.333}], "energy_above_that_mixture_meV_per_atom": 84}, "measured": ["Measured on In2S (phase not stated): density 5.87 g/cm³."], "notes_on_the_results": {"notes": ["Through its 3 S, each In shares edges with 3 In, and corners with 9 In (In–S–In 84 to 175°).", "Another structure of this formula, one built by analogy with a form of Tl₂S, in space group P3, lies 5 meV per atom below the crystal, which counts as a tie, and has nearly the same volume.", "No moments survive from a start with parallel spins."]}, "run_times": {"relaxation_and_ground_state": ["The learned potential PET-MAD, first guess at the structure, which DFT may not use (6 atoms): 11 s on 4 vCPUs (AMD EPYC).", "r²SCAN+rVV10 single point, 4 runs (6 atoms): from 7 s (338 k-points, spin-polarised, light settings) to 10 s (100 k-points, spin-polarised) on 4 vCPUs, summing to 33 s.", "r²SCAN+rVV10 relaxation (6 atoms, 338 k-points, 8 steps): 9 s on 16 vCPUs (AMD EPYC).", "r²SCAN+rVV10 single point with band energies (6 atoms, 432 k-points, bands at 160 k-points): 7 s on 16 vCPUs (AMD EPYC).", "Together these used 7.2 vCPU-minutes."]}}